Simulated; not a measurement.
{"formula": "Cu2Ge3Te4", "space_group": "C2/m", "property": "refractive index and optical absorption", "method": {"name": "r²SCAN+rVV10 by independent particles, moved to HSE06's gap, without excitons, local fields, phonons or spin–orbit coupling", "program": "dft", "known_error": "In our tests on 54 crystals with direct gaps over 1.2 eV, it missed the refractive index measured below the gap by 3% on average, while Abbe numbers were about a quarter too high, and absorption near the edge was often only half the measured."}, "notes": ["If p, d or f levels of Te form a band edge, spin–orbit coupling mixes them, which can shrink the spread between polarisations.", "The onsets share the error of HSE06's gap. In our tests on 80 compounds of Cu or Ag, HSE06 missed the measured gap by 0.35 eV on average, and was usually too narrow.", "Coordinates of k are in the reciprocal axes of the conventional cell.", "The remaining notes are on the crystal's structure and ground state.", "r²SCAN+rVV10 puts Cu's and Ag's filled d levels too high, so such a compound's gap is typically 0.6 to 1.1 eV too narrow, and can close."], "structure": {"cell": {"a": 13.747, "b": 4.232, "c": 9.433, "beta": 127.75}, "sites": [["Cu", "4i", 0.3038, 0, 0.5918], ["Ge", "2a", 0, 0, 0], ["Ge", "4i", 0.3741, 0, 0.2357], ["Te", "4i", 0.0662, 0, 0.36], ["Te", "4i", 0.3167, 0, 0.8966]], "relaxed_in": "r²SCAN+rVV10", "starting_structure": "a calculated one from the Alexandria database"}, "values": {"refractive_index_at_long_wavelengths": 5.87, "electronic_permittivity": 34.5, "refractive_index_at_589_nm": 4.77, "refractive_index_at_589_nm_by_polarisation": {"at 16° from a": 4.76, "along b": 4.26, "at 22° from c": 5.84}, "birefringence_at_long_wavelengths": 1.932, "birefringence_at_589_nm": 1.585, "abbe_number": null, "onset_of_direct_absorption_at_1_per_μm_eV": 0.97, "onset_above_band_gap_eV": 0.3, "onset_of_direct_absorption_at_10_per_μm_eV": 1.1, "direct_absorption_at_589_nm_per_μm": 100, "efficiency_of_an_ideal_solar_cell_0.5_μm_thick_by_direct_absorption_percent": 18.1}, "ground_state": {"method": "r²SCAN+rVV10", "program": "dft", "energy_above_hull_meV_per_atom": 125, "magnetic_order": "none"}, "notes_on_the_results": {"notes": ["Every transition is moved up by 0.35 eV, which makes the least direct gap 0.90 eV, as in HSE06. The band gap in HSE06 is 0.67 eV, and without phonons nothing is absorbed between the two.", "The transition across r²SCAN+rVV10's least direct gap, at a point near k = (1, 0.48, −0.5), is allowed: its Kane energy 2|p|²/m is 1.03 eV, as a mean over polarisations.", "Some polarisation reaches 1 per μm at 0.92 eV, and at 1.08 eV all of them do, a spread of 0.16 eV. The first polarisation lies at 21° from a and the last at 11° from c, 84° apart.", "Up to 8 eV, the mean ε₂, smoothed by 0.1 eV, has a peak of 57 at 1.6 eV.", "Light of 589 nm lies above the direct gap, so the index there is the real part of a complex one, which we haven't tested and which can change fast with the wavelength. The mean index doesn't rise from 656 nm to 486, where it is 5.84 and 3.43, so it has no Abbe number.", "Sunlight (AM1.5G) offers 61.1 mA/cm² above the band gap of 0.67 eV, of which a film 500 nm thick on a mirror, with no reflection at its front, absorbs 50.2 by direct transitions. With only the radiative loss of a perfect absorber with that gap, a film's efficiency would be 18.1%."]}, "run_times": {"this_property": ["HSE06 single point with band energies, 3 runs (9 atoms, 81 k-points): from 21 s (bands at 11 k-points) to 33 s (bands at 14 k-points) on 16 vCPUs (AMD EPYC), summing to 83 s.", "HSE06 single point (9 atoms, 81 k-points): 20 s on 16 vCPUs (AMD EPYC).", "r²SCAN+rVV10 single point with independent-particle optics (9 atoms, 160 k-points, 80-point k-mesh for the optics, 113 bands, k·p interpolation between the k-points): 72 s on 4 vCPUs (AMD EPYC).", "r²SCAN+rVV10 single point with independent-particle optics (9 atoms, 160 k-points, 1 k-point for the optics, 14 empty bands): 40 s on 4 vCPUs (AMD EPYC).", "Together these used 35 vCPU-minutes."]}}